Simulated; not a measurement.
{"formula": "RhSbAs", "space_group": "P2_1/c", "property": "spin–orbit splittings at the band edges", "method": {"name": "r²SCAN with spin–orbit coupling", "program": "dft", "known_error": "In our tests on 11 semiconductors with no atom heavier than tellurium, r²SCAN's split-off energies were typically 5% under the measured ones (in Carrier and Wei, arXiv:cond-mat/0403409), while its gaps are usually too narrow, and its spin splittings have had only one test against measurement (Sakano et al., arXiv:1205.3005)."}, "notes": ["The bands, and so the gap, were made self-consistent with spin–orbit coupling, with no atom moved.", "The crystal has an inversion, which with time reversal keeps every level twofold, so no band's spins are split.", "Coordinates of k are in the reciprocal axes of the conventional cell."], "caution": "The crystal's structure or ground state is in some doubt; see the notes after the results.", "structure": {"cell": {"a": 6.384, "b": 6.352, "c": 6.433, "beta": 114.83}, "sites": [["Rh", "4e", 0.2152, 0.008, 0.2062], ["Sb", "4e", 0.3445, 0.6285, 0.134], ["As", "4e", 0.1524, 0.1368, 0.8252]], "relaxed_in": "r²SCAN", "starting_structure": "a calculated one from the Materials Project"}, "values": {"r²SCAN_gap_without_the_coupling_eV": 0.41, "r²SCAN_gap_with_the_coupling_eV": 0.37, "valence_top_at": "near k = (0.38, 0, 0.27)", "conduction_bottom_at": "zone-boundary point k = (0.5, 0.5, −0.5)", "valence_spin_splitting_meV": 0, "valence_spin_splitting_coefficient_α_eV_Å": 0, "conduction_spin_splitting_meV": 0, "conduction_spin_splitting_coefficient_α_eV_Å": 0}, "measured": ["Measured: band gap 0.4 eV (ceramic, 300 to 500 K, thermal gap, approximate, resistivity vs temperature).", "Measured: band gap 0.4 eV (ceramic, 300 to 500 K, approximate thermal gap, sintered sample, resistivity vs temperature)."], "ground_state": {"method": "r²SCAN", "program": "dft", "energy_above_hull_meV_per_atom": 0, "magnetic_order": "none"}, "notes_on_the_results": {"notes": ["Without the coupling, neither edge is a threefold level that lies clear of the other bands, so no split-off energy is given.", "The remaining notes are on the crystal's structure and ground state.", "In r²SCAN, a gap as narrow as this crystal's is often half the real one, or less."]}, "run_times": {"this_property": ["r²SCAN+SOC single point with band energies (12 atoms, 72 k-points, with a search for the band edges over many further k-points): 44 s on 16 vCPUs (AMD EPYC)."]}}